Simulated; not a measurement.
{"formula": "BaSrMgSbP", "space_group": "Cmc2_1", "property": "refractive index and optical absorption", "method": {"name": "r²SCAN+rVV10 by independent particles, moved to HSE06's gap, without excitons, local fields, phonons or spin–orbit coupling", "program": "dft", "known_error": "In our tests on 54 crystals with direct gaps over 1.2 eV, it missed the refractive index measured below the gap by 3% on average, while Abbe numbers were about a quarter too high, and absorption near the edge was often only half the measured."}, "notes": ["If p, d or f levels of Sb form a band edge, spin–orbit coupling mixes them, which can brighten a weak or forbidden transition, though not one that parity forbids, and can shrink the spread between polarisations.", "The onsets share the error of HSE06's gap. In our tests on 150 semiconductors to which it gave 1 to 4 eV, HSE06 missed the measured gap by 0.3 eV on average, and was up to about 1 eV too narrow in ionic ones.", "Coordinates of k are in the reciprocal axes of the conventional cell.", "The remaining notes are on the crystal's structure and ground state.", "Without spin–orbit coupling, a narrow gap in r²SCAN+rVV10 of a compound of Sb, Te, Hg or Tl can be too wide as well as too narrow."], "caution": "Some of these results are doubtful; see the notes after them.", "structure": {"cell": {"a": 4.579, "b": 17.342, "c": 8.055}, "sites": [["Ba", "4a", 0, 0.2185, 0], ["Sr", "4a", 0, 0.0365, 0.3668], ["Mg", "4a", 0, 0.4062, 0.2059], ["Sb", "4a", 0, 0.4329, 0.572], ["P", "4a", 0, 0.1592, 0.6277]], "relaxed_in": "r²SCAN+rVV10", "starting_structure": "a calculated one from the Open Quantum Materials Database"}, "values": {"refractive_index_at_long_wavelengths": 2.85, "electronic_permittivity": 8.13, "refractive_index_at_589_nm": 3.39, "refractive_index_at_589_nm_by_polarisation": {"along a": 3.11, "along b": 3.5, "along c": 3.55}, "birefringence_at_long_wavelengths": 0.052, "birefringence_at_589_nm": 0.438, "abbe_number": null, "onset_of_direct_absorption_at_1_per_μm_eV": 1.38, "onset_above_band_gap_eV": 0.21, "onset_of_direct_absorption_at_10_per_μm_eV": 2.39, "direct_absorption_at_589_nm_per_μm": 5.2, "efficiency_of_an_ideal_solar_cell_0.5_μm_thick_by_direct_absorption_percent": 24.1}, "ground_state": {"method": "r²SCAN+rVV10", "program": "dft", "energy_above_hull_meV_per_atom": 19, "magnetic_order": "none"}, "notes_on_the_results": {"notes": ["Every transition is moved up by 0.27 eV, which makes the least direct gap 1.37 eV, as in HSE06. The band gap in HSE06 is 1.18 eV, and without phonons nothing is absorbed between the two.", "The transition across r²SCAN+rVV10's least direct gap, at the zone-boundary point k = (0, 1, 0), is weak: its Kane energy 2|p|²/m is 0.78 eV, as a mean over polarisations (2.4 along a, 0.00 along b and 0.00 along c). The first transition at that point whose mean Kane energy is 1 eV or more lies 1.15 eV higher.", "Some polarisation reaches 1 per μm at 1.37 eV, and at 1.82 eV all of them do, a spread of 0.45 eV. By axis, it is first reached at 1.37 eV along a, 1.82 eV along b and 1.77 eV along c.", "Up to 8 eV, the mean ε₂, smoothed, has peaks of 12 at 3.0 eV, 11 at 3.8 eV and 11 at 4.6 eV.", "Light of 589 nm lies above the direct gap, so the index there is the real part of a complex one, which we haven't tested and which can change fast with the wavelength. The mean index rises by 0.5224 from 656 to 486 nm, for an Abbe number of 4.6, which doesn't count, since the crystal absorbs at or near those wavelengths.", "Sunlight (AM1.5G) offers 41.0 mA/cm² above the band gap of 1.18 eV, of which a film 500 nm thick on a mirror, with no reflection at its front, absorbs 29.9 by direct transitions. With only the radiative loss of a perfect absorber with that gap, a film's efficiency would be 24.1%.", "Spin–orbit coupling, which is left out, narrows the least direct gap by 0.10 eV, and may move the onsets by as much."]}, "run_times": {"this_property": ["HSE06 single point (10 atoms, 48 k-points): 19 s on 16 vCPUs (AMD EPYC).", "r²SCAN+rVV10 single point with independent-particle optics, 2 runs (10 atoms, 144 k-points): 60 s (1 k-point for the optics, 37 empty bands) and 13 min (76 empty bands) on 4 vCPUs (AMD EPYC).", "Together these used 61 vCPU-minutes."]}}